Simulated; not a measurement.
{"formula": "Ba2RhO4", "space_group": "I4/mmm", "property": "electric field gradients and quadrupole couplings", "method": {"name": "r²SCAN", "program": "dft", "known_error": "In our tests on 74 crystals, none a known magnet or with a U, 83 quadrupole couplings lay typically 10% from the measured ones, but small ones can be far off, and in four salts with nearly degenerate d orbitals Fe's Mössbauer splittings were mostly 1.6 to 3 times too large."}, "notes": ["The gradients are for atoms at rest. Vzz is the tensor's principal value of largest size. A coupling is the size of eQVzz/h, for the isotope's tabulated quadrupole moment Q (Stone, IAEA, INDC(NDS)-0833, 2021). A site's number counts its element's sites in the structure's order.", "The gradients are those of the magnetic state, whose order, uneven filling of the orbitals or slight distortion can give a site a gradient or an asymmetry that the structure's symmetry forbids. Where it makes a site's atoms differ, the largest is given. An NQR line leaves out the hyperfine field of that order, which would split it.", "The remaining notes are on the crystal's structure and ground state.", "Without a U, r²SCAN can turn an insulating oxide or halide with moments into a metal.", "r²SCAN can give a metal moments that are too large, or that the real one lacks, and can choose the wrong order."], "caution": "Some of these results are doubtful; see the notes after them.", "values": {"sites": {"Ba": {"Vzz_1e21_V_per_m2": 0.06, "asymmetry": 0.0, "isotope": "137Ba", "quadrupole_coupling_size_MHz": 0.347, "highest_NQR_line_MHz": 0.173}, "Rh": {"Vzz_1e21_V_per_m2": -6.78, "asymmetry": 0.0}, "O1": {"Vzz_1e21_V_per_m2": 14.2, "asymmetry": 0.08, "Vzz_axis": "at right angles to c (towards a neighbouring Rh)", "isotope": "17O", "quadrupole_coupling_size_MHz": 8.81, "highest_NQR_line_MHz": 2.64}, "O2": {"Vzz_1e21_V_per_m2": 9.72, "asymmetry": 0.0, "Vzz_axis": "along c (towards a neighbouring Rh)", "isotope": "17O", "quadrupole_coupling_size_MHz": 6.02, "highest_NQR_line_MHz": 1.8}}}, "structure": {"cell": {"a": 4.005, "c": 13.319}, "sites": [["Ba", "4e", 0, 0, 0.3556], ["Rh", "2a", 0, 0, 0], ["O", "4c", 0, 0.5, 0], ["O", "4e", 0, 0, 0.1538]], "relaxed_in": "r²SCAN", "starting_structure": "a calculated one, made by putting other elements into a structure from the Materials Project or the Crystallography Open Database and relaxing it with the learned potential PET-OMat"}, "ground_state": {"method": "r²SCAN", "program": "dft", "energy_above_hull_meV_per_atom": 10, "magnetic_order": "ferromagnetic", "kind_of_order_is_decided_in_this_method": false}, "notes_on_the_results": {"notes": ["By Löwdin's projections, O1's p orbital along the axis of Vzz holds 1.43 electrons, and the two across it 1.73 each on average; O2's p orbital along the axis of Vzz holds 1.49 electrons, and the two across it 1.73 each on average. These counts move charge from anions to cations, so they compare only between sites with like neighbours, and to about 0.03 electron. In our tests such counts followed large changes of a gradient, but not always those of about 10%.", "At Ba and Rh, a coarser mesh of k-points may change the gradient by up to a quarter, or by 0.04 × 10²¹ V/m² where it is small.", "The remaining notes are on the crystal's structure and ground state.", "The magnetic order is undecided, since the lowest states are too close to rank with confidence.", "The ground state leaves out spin–orbit coupling, which is strong on Rh, and can change or remove the moments, and with them the order and any gap."]}, "run_times": {"this_property": ["r²SCAN single point with electric field gradients, 2 runs (7 atoms, spin-polarised): 26 s (1,728 k-points) and 34 s (4,000 k-points) on 16 vCPUs (AMD EPYC).", "r²SCAN single point (7 atoms, 1,152 k-points, spin-polarised): 61 s on 4 vCPUs (AMD EPYC).", "Together these used 20 vCPU-minutes."]}}